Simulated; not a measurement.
{"formula": "Tl2Mg2Mo3O12", "space_group": "P2_13", "property": "Bader charges", "method": {"name": "r²SCAN, with Bader's analysis of the density", "program": "our DFT code", "known_error": "In our tests on over 100 crystals, our DFT code's and VASP's mean charges of an element differed by 0.01 e in the median, and by about 0.3 e at most, in perchlorates, where our DFT code's match a calculation with all the electrons."}, "notes": ["A Bader charge is not an oxidation state: in a salt it's usually smaller, and in an alloy it also counts how the atoms share the space.", "Our own script averages the atoms' charges, and gives any maximum of the density on a bond between two like atoms of a non-metal or metalloid to those atoms.", "The values leave out spin–orbit coupling.", "The remaining notes are on the crystal's structure and ground state.", "In a wide-gap oxide of Ti, V, Nb, Ta, Mo or W, the gap in r²SCAN is typically 0 to 15% below the measured edge of absorption, by our tests.", "With spin–orbit coupling a gap in r²SCAN is usually too narrow, so it needn't be nearer the real one than the gap without."], "caution": "The crystal's structure or ground state is in some doubt; see the notes after the results.", "values": {"mean_charges_e": {"Tl": 0.84, "Mg": 1.78, "Mo": 2.72, "O": -1.12}, "mean_basin_volumes_Å3": {"Tl": 32.4, "Mg": 4.6, "Mo": 11.0, "O": 17.0}}, "structure": {"cell": {"a": 10.764}, "sites": [["Tl", "4a", 0.0806, 0.0806, 0.0806], ["Tl", "4a", 0.3054, 0.3054, 0.3054], ["Mg", "4a", 0.588, 0.588, 0.588], ["Mg", "4a", 0.8637, 0.8637, 0.8637], ["Mo", "12b", 0.0489, 0.7225, 0.1291], ["O", "12b", -0.004, 0.067, 0.3532], ["O", "12b", 0.0215, 0.954, 0.8018], ["O", "12b", 0.0271, 0.7931, 0.2754], ["O", "12b", 0.0753, 0.2047, 0.7309]], "relaxed_in": "r²SCAN", "starting_structure": "a calculated one from the Materials Project"}, "ground_state": {"method": "r²SCAN", "program": "our DFT code", "energy_above_hull_meV_per_atom": 0, "magnetic_order": "none"}, "notes_on_the_results": {"notes": ["The remaining notes are on the crystal's structure and ground state.", "The ground state's band edges weren't searched for again with spin–orbit coupling, so its gap with that may be too wide."]}, "run_times": {"this_property": ["Our DFT code, r²SCAN single point with Bader charges (76 atoms, 32 k-points): 47 s on 16 vCPUs (Intel Xeon)."]}}